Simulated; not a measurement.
{"formula": "ZnSiO3", "space_group": "C2/c", "property": "band gap under pressure", "method": {"name": "r²SCAN, from cells of slightly less and more volume with the shape and atoms relaxed, at 0 K", "program": "dft", "known_error": "In our tests of r²SCAN on nine mostly stiff crystals without moments, the gap's dE/d ln V was on average 1.0 eV from the measured one and its dE/dP 7 meV per GPa, though a soft crystal's error per GPa can be many times that."}, "notes": ["The remaining notes are on the crystal's structure and ground state.", "The measured crystal that matches it was made under high pressure, and may be only metastable at normal pressure.", "The gap in r²SCAN is typically 20 to 30% too narrow, by our tests."], "caution": "Some of these results are doubtful; see the notes after them.", "values": {"gap_slope_with_pressure_meV_per_GPa": 28.8, "gap_slope_with_log_volume_eV": -1.95, "least_direct_gap_slope_with_log_volume_eV": null, "hydrostatic_bulk_modulus_GPa": 67.8}, "measured": ["Measured: bulk modulus 75 GPa (clinopyroxene HT-C2/c)."], "structure": {"cell": {"a": 9.8, "b": 9.205, "c": 5.294, "beta": 111.73}, "sites": [["Zn", "4e", 0, 0.109, 0.25], ["Zn", "4e", 0, 0.7661, 0.25], ["Si", "8f", 0.1976, 0.4154, 0.2334], ["O", "8f", 0.1207, 0.2606, 0.1253], ["O", "8f", 0.1231, 0.0865, 0.644], ["O", "8f", 0.1448, 0.4735, 0.4737]], "relaxed_in": "r²SCAN", "starting_structure": "a measured one from the Crystallography Open Database"}, "ground_state": {"method": "r²SCAN", "program": "dft", "energy_above_hull_meV_per_atom": 28, "band_gap_eV": 4.21, "magnetic_order": "none"}, "notes_on_the_results": {"notes": ["With 2% less and more volume (steps of 0.02 in ln V), and the shape and atoms relaxed, the pressure changes by +1.55 and −1.16 GPa, which is a bulk modulus of 67.8 GPa. Each 1% of volume changes a by 0.50%, b by 0.48% and c by 0.28%, and the angles too.", "The r²SCAN gap changes by +44 meV when squeezed and by −34 meV when stretched, so dE/d ln V is −1.95 eV and dE/dP is 28.8 meV per GPa.", "The least direct gap changes by +13 meV when squeezed and by −2 meV when stretched. Those make no single slope. The squeezed side alone gives a dE/d ln V of −0.67 eV and the stretched side −0.08, and neither counts as a result."]}, "run_times": {"this_property": ["r²SCAN relaxation in a fixed cell, 9 runs (20 atoms, 175 k-points): from 20 s (2 steps) to 92 s (7 steps) on 16 vCPUs, summing to 7.0 min.", "r²SCAN single point with band energies, 3 runs (20 atoms): from 7 s (45 k-points, bands at 61 k-points) to 9 s (45 k-points, bands at 59 k-points) on 16 vCPUs (Intel Xeon), summing to 25 s.", "Together these used 2.0 vCPU-hours."]}}